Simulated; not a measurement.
{"material": "amorphous As₉Se₅₁Te₄₀", "nominal_atomic_percent": {"As": 9.0, "Se": 51.0, "Te": 40.0}, "how_its_cells_were_made": "A learned potential (a NEP) cooled 6 melts of about 100 atoms (starting temperature 1200 K) at 0.7 K/ps, under 0.3 GPa, and another, PET-MAD, annealed them. VASP, in r²SCAN+rVV10 without spin, then relaxed each glass's atoms and volume at 0 K. The melts were cooled under a load, which was chosen to bring six trial glasses near their measured densities. So fast a quench leaves more disorder than a real glass has, and the composition may really crystallise or unmix.", "cell": "Number 1 of 6. One cell's values scatter about the glass's.", "atoms_in_the_cell": {"As": 8, "Se": 50, "Te": 39}, "structure": {"method": "A learned potential's quench, last relaxed in r²SCAN+rVV10 by our DFT code.", "cubic_cell_side_angstrom": 14.758, "positions_angstrom": {"As": [[10.59, 13.02, 14.6], [5.88, 1.58, 11.96], [7.81, 14.55, 9.39], [2.79, 6.14, 13.16], [4.16, 10.19, 1.08], [5.7, 4.35, 14.47], [5.08, 12.95, 4.39], [10.0, 10.11, 1.91]], "Se": [[3.09, 5.77, 9.57], [12.0, 5.95, 3.03], [0.86, 11.72, 0.97], [10.76, 7.01, 8.04], [7.65, 2.85, 4.06], [12.9, 0.15, 3.22], [7.15, 6.55, 9.39], [6.34, 5.46, 12.4], [9.65, 12.69, 4.2], [0.46, 5.55, 13.13], [3.54, 3.84, 13.5], [8.98, 11.45, 13.71], [13.43, 9.88, 10.85], [6.64, 3.21, 10.36], [14.5, 10.32, 5.23], [7.8, 0.07, 11.79], [3.84, 10.75, 13.5], [3.39, 11.38, 9.67], [4.63, 4.17, 4.56], [12.33, 12.37, 13.07], [5.33, 0.82, 3.0], [3.11, 13.75, 11.94], [11.64, 5.27, 5.27], [14.45, 6.75, 0.74], [6.71, 2.18, 14.17], [5.73, 11.74, 9.27], [2.19, 8.64, 3.75], [2.81, 12.78, 3.53], [2.57, 0.69, 10.38], [6.16, 1.47, 8.81], [11.69, 11.77, 1.65], [0.8, 3.94, 7.05], [9.85, 1.07, 9.11], [0.15, 3.21, 3.81], [3.2, 1.44, 2.32], [8.25, 6.73, 12.99], [4.2, 2.08, 5.63], [8.12, 8.7, 9.26], [0.15, 3.37, 1.37], [2.69, 7.12, 0.62], [2.71, 9.52, 8.4], [10.83, 8.3, 0.48], [10.24, 11.69, 9.9], [9.28, 1.65, 2.8], [4.75, 13.86, 6.61], [7.49, 6.06, 5.74], [8.89, 4.55, 1.29], [4.73, 10.51, 4.86], [13.95, 13.49, 4.76], [6.06, 11.58, 1.53]], "Te": [[14.24, 13.18, 8.59], [9.89, 0.73, 6.59], [10.88, 11.27, 7.48], [11.68, 6.97, 10.46], [3.15, 0.14, 14.28], [12.61, 2.37, 4.47], [11.36, 13.71, 11.1], [2.29, 13.23, 7.35], [0.53, 4.51, 10.59], [12.62, 3.74, 11.33], [6.76, 12.64, 14.04], [1.29, 10.28, 13.64], [0.37, 11.79, 11.03], [12.45, 2.89, 0.69], [3.01, 8.06, 10.56], [13.58, 10.12, 7.59], [13.08, 6.83, 6.87], [2.97, 2.86, 7.81], [0.88, 6.56, 3.6], [13.21, 8.49, 3.81], [8.33, 14.09, 2.55], [10.56, 9.34, 4.42], [8.85, 3.39, 6.24], [0.61, 14.13, 0.22], [14.36, 7.43, 9.97], [7.14, 9.83, 5.35], [5.57, 6.23, 7.44], [13.16, 8.61, 14.25], [9.11, 6.59, 2.86], [0.05, 0.77, 10.07], [1.6, 6.29, 6.36], [13.17, 1.63, 13.07], [1.55, 14.56, 4.93], [7.99, 12.38, 6.15], [3.28, 4.05, 2.37], [5.27, 7.81, 0.68], [6.82, 10.13, 10.89], [10.03, 5.1, 13.82], [6.24, 6.93, 3.44]]}}, "density": {"method": "The volume that VASP's r²SCAN+rVV10 gave after the learned potential's quench.", "known_error": "It was about 4% under the measured density in 32 chalcogenide glasses and films.", "g_per_cm3": 4.92}, "thermal_conductivity": {"method": "Calculated by the harmonic theory of Allen and Feldman, in r²SCAN+rVV10 without spin, by our plane-wave PAW DFT code. That relaxed the cell's atoms again at its volume, to 0.003 eV/Å, and found its force constants by perturbation theory, at 300 eV and Γ. They were interpolated to 4×4×4 wavevectors. The long-ranged forces of the Born charges are left out in this cell, where the filled and empty levels at that k-point, which may be a defect's, lie within 0.5 eV, and the levels there are smeared by 0.05 eV. A mode's diffusivity sums its couplings to the others by the heat flux, and we gave that sum's delta function a Gaussian's standard deviation of 0.3 meV, which is four spacings of the lower half of the modes. The modes have Bose–Einstein statistics, and the structure is frozen at every temperature. Anharmonicity, the long free paths of sound waves, any electrons' heat and a film's interfaces are left out.", "known_error": "It usually reads low, and it failed its check on changes. For about 35 chalcogenide glasses and films at room temperature, it gave a median of about 0.75 of the measured value, and 0.6 to 1.15 for eight in ten. Most bulk selenides read about 0.7, as did Ge₂Sb₂Te₅, the best-measured film, while one laboratory's films and two Te-rich glasses mostly read high. It followed the changes among bulk Ge–Ga–Se glasses, but among like tellurides it did worse than assuming none. Other temperatures are unchecked, and many such glasses soften or crystallise below 600 K.", "at_300_k_w_per_m_k": 0.132, "along_x_y_and_z_at_300_k_w_per_m_k": [0.119, 0.13, 0.148], "by_temperature_w_per_m_k": {"100 K": 0.125, "150 K": 0.129, "200 K": 0.131, "250 K": 0.132, "300 K": 0.132, "400 K": 0.133, "500 K": 0.133, "600 K": 0.133}}, "run_times": ["r²SCAN+rVV10 relaxation, perturbation theory and Allen–Feldman sums in our DFT code (97 atoms): 979 s on 16 vCPUs (AMD EPYC)."]}